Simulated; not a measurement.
{"formula": "AgAlTeSe", "space_group": "Cc", "property": "lattice thermal conductivity", "of": {"temperature_K": 600}, "method": {"name": "the phonons' Boltzmann equation with three-phonon, four-phonon and isotope scattering, and wave-like tunnelling between branches, on forces from r²SCAN+rVV10", "program": "The DFT code, phono3py 4.13 and FourPhonon 1.3, with our own scripts for the force constants", "known_error": "In our tests near 300 K, some in PBEsol, crystals that were too anharmonic for this method or had imaginary modes came out at 0.3 to 4 times the measured value."}, "notes": ["Te and Se are ordered here on sites with like surroundings, over which a real sample may mix them at random. The conductivity is the ordered model's. Scattering by disorder is left out, so the disordered alloy's may be several times lower, above all where it mixes unlike masses.", "Wavevectors q are in the reciprocal axes of the conventional cell.", "The values leave out spin–orbit coupling.", "The remaining notes are on the crystal's structure and ground state.", "r²SCAN+rVV10 puts Cu's and Ag's filled d levels too high, so such a compound's gap is typically 0.6 to 1.1 eV too narrow, and can close."], "caution": "Some of these results are doubtful; see the notes after them.", "structure": {"cell": {"a": 8.705, "b": 8.71, "c": 7.09, "beta": 126.13}, "sites": [["Ag", "4a", 0, 0.1357, 0], ["Al", "4a", 0.023, 0.3859, 0.4986], ["Te", "4a", 0.1528, 0.1362, 0.7495], ["Se", "4a", 0.1247, 0.3927, 0.2487]], "relaxed_in": "r²SCAN+rVV10", "starting_structure": "a calculated one from the Open Quantum Materials Database"}, "values": {"conductivity_W_per_m_K": null}, "ground_state": {"method": "r²SCAN+rVV10", "program": "dft", "energy_above_hull_meV_per_atom": 25, "magnetic_order": "none"}, "notes_on_the_results": {"notes": ["The conductivity isn't settled, since in displacements as large as thermal motion's at 600 K the cubic forces are 30.2% of the harmonic ones, and we trust force constants of the lattice at rest only up to 30%. The fitted force constants give no imaginary phonon.", "Its phonons' widths are on average 9.4% of their frequencies, where we trust this perturbation theory only up to 8%. Without four-phonon scattering, whose calculated rates are unsure once they are so high, the mean width would be 6.0%. The solution itself came to 0.50 W/(m K), as a mean over directions. That and the figures below may be far off, and count as no values. In our tests, crystals that were too anharmonic mostly came out at 0.4 to 0.9 times their measured conductivities, but CuI at 4 times. The force constants were fitted to the forces in 178 randomly displaced supercells, with Born charges found by perturbation theory with r²SCAN.", "By direction, the solution came to 0.52 W/(m K) along a, 0.48 along b and 0.53 along c, and its principal values are 0.48, 0.48 and 0.54. The lowest lies 24° from the normal to b and c.", "The heat capacity is 1.50 MJ/(m³ K). In displacements as large as classical thermal motion's, the cubic forces are 30% of the harmonic ones. The strongest bonds set that figure, which says little of a loosely held atom. Over all the modes, most of which carry little heat, the phonons' widths are on average 9.4% of their frequencies, and would be 6.0% without four-phonon scattering. Four-phonon collisions make 39% of the scattering of those that carry the heat.", "Half of the heat is carried by phonons below 25 cm⁻¹, and nine tenths below 104, in a spectrum that reaches 368 and whose widest gap runs from 184 to 294. Half is carried by free paths of over 7.7 nm, in modes that hold 0.68% of the heat capacity. Half is carried by phonons that are faster than 1.5 km/s, and half by those that live longer than 3.9 ps. These medians follow whichever modes still carry the heat, so more scattering can raise them.", "By frequency, in steps of 20 cm⁻¹ from zero, the shares of the heat are 40, 27, 13, 4, 5, 3, 1, 1 and 1%, with 4% above 180. By branch, counted from the lowest at each wavevector, the first 6 carry 27, 26, 10, 4, 10 and 4%, and the other 18 together 20%.", "These are the 8 modes with the largest shares of the heat on this mesh of 1,458 wavevectors, each with its number of equivalent wavevectors, its frequency, speed and lifetime, and their joint share: branch 2 at q = (1/9, 1/9, −1/9), ×4, 15 cm⁻¹, 2.1 km/s, 30 ps, 3.2%; branch 2 at q = (1/9, 0, 0), ×2, 8 cm⁻¹, 1.7 km/s, 75 ps, 3.2%; branch 2 at q = (1/9, 0, −1/9), ×2, 10 cm⁻¹, 1.9 km/s, 50 ps, 2.7%; branch 1 at q = (1/9, 1/9, 0), ×4, 11 cm⁻¹, 1.9 km/s, 30 ps, 2.4%; branch 1 at q = (1/9, 1/9, −1/9), ×4, 10 cm⁻¹, 1.8 km/s, 27 ps, 2.2%; branch 2 at q = (0, 1/9, 0), ×2, 10 cm⁻¹, 2.2 km/s, 38 ps, 2.1%; branch 3 at q = (0, 1/9, 0), ×2, 17 cm⁻¹, 3.8 km/s, 10 ps, 1.6%; branch 3 at q = (0, 0, 1/9), ×2, 22 cm⁻¹, 3.1 km/s, 11 ps, 1.6%. The modes nearest Γ also stand for the longer waves that the mesh misses, so their shares, and those of the lowest frequencies, depend on the mesh. The four-phonon rates are sampled at random, so the lifetime and share of a mode that is scattered mostly that way can be far off.", "It would be 52% higher without four-phonon scattering, the same with one isotope of each element, and 1% lower by relaxation times, which treat every collision as resisting the flow. Tunnelling between modes gives 30% of it, or 0.15 W/(m K), which is left out of the shares of the heat above. Our own correction for the longest sound waves, which phono3py's mesh samples poorly, gives 9% of the conductivity. In grains of 100 nm, whose walls scatter every phonon, it is 0.44 W/(m K), or 88% as much. Of the heat in those grains, tunnelling aside, half is carried below 32 cm⁻¹ and nine tenths below 114, and the lowest three branches carry 55%. With the bulk crystal's tunnelling, the conductivity within such a grain is 0.45 W/(m K) along a, 0.42 along b and 0.46 along c. Tunnelling isn't calculated again for the mean values without four-phonon scattering, with one isotope of each element and in grains, but is held at 0.15 W/(m K).", "By the fitted force constants, the lowest optical mode at Γ is 27 cm⁻¹, moving the atoms mostly along b, with 61% of its kinetic energy on Ag, 21% on Te and 16% on Se; and the lowest mode of the waves that double the cell, at q = (0, 0, 1/2), is 27 cm⁻¹, with 61% of its kinetic energy on Ag, 26% on Te and 12% on Se. Under 40 cm⁻¹ the fit can be off by tens of cm⁻¹, and can hide a weak instability.", "At 600 K its phonons are strongly damped. Heat then also shifts their frequencies, which is left out, and can change the value by a third or more.", "A separate calculation of its harmonic spectrum, by frozen waves, found no imaginary mode at its own wavevectors."]}, "run_times": {"this_property": ["Drawing of randomly displaced supercells: 2 s on 4 vCPUs (AMD EPYC).", "r²SCAN+rVV10 single point, 160 runs: from 9 s (24 atoms, 12 k-points) to 35 s (40 atoms, 9 k-points) on 16 vCPUs (AMD EPYC), summing to 42 min.", "r²SCAN+rVV10 single point, 22 runs (24 atoms, 9 k-points): 18 to 46 s each on 4 vCPUs (AMD EPYC), summing to 8.9 min.", "r²SCAN DFPT permittivity and Born charges with their ground state (8 atoms, 75 k-points, 6×6×6 k-mesh for the density and further k-points of its own for the field's response): 1.9 min on 16 vCPUs (AMD EPYC).", "phono3py and FourPhonon, phonon Boltzmann transport with three-phonon scattering and randomly sampled four-phonon processes, after a fit of force constants to given forces (8 atoms, 1,458 three-phonon q-points): 5.1 min on 16 vCPUs (AMD EPYC).", "Together these used 14 vCPU-hours."]}}